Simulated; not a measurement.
{"formula": "InNpCl5", "space_group": "C2/c", "property": "band gap", "method": {"name": "HSE06, without phonons or spin–orbit coupling", "program": "dft", "known_error": "We have no test on such magnets, and in our tests on four magnetic dioxides of actinides HSE06 missed the measured gap by 0.3 eV on average."}, "notes": ["Whether the gap is direct is judged in the zone of the magnetic cell, which is twice as large as the crystal's primitive cell and folds its bands.", "Spin–orbit coupling, which is left out, splits a partly filled f shell, and may change this gap markedly.", "The remaining notes are on the crystal's structure and ground state.", "A partly filled 5f shell has several states in r²SCAN, and a calculation can end in one that is up to 0.1 eV per atom above the lowest, with another gap and another ranking of the magnetic orders.", "The ground state's moments on neptunium are the spins alone, without the orbital moments that spin–orbit coupling brings. The real moments on neptunium, and their order, may be quite different, or they may vanish.", "r²SCAN puts the filled 5f levels of neptunium too high and the empty ones too low, so the real gap may be much wider than r²SCAN's, as it was by 1.5 to 2 eV in our tests of three dioxides.", "r²SCAN+rVV10 can choose the wrong magnetic order, or give one to a crystal that really has none."], "caution": "The crystal's structure or ground state is in some doubt; see the notes after the results.", "values": {"band_gap_eV": 2.46, "gap_type": "indirect", "least_direct_gap_eV": 2.5, "band_gap_with_spin_orbit_eV": null}, "structure": {"cell": {"a": 11.452, "b": 7.359, "c": 10.875, "beta": 114.17}, "sites": [["In", "4e", 0, 0.4965, 0.25], ["Np", "4a", 0, 0, 0], ["Cl", "4e", 0, 0.0472, 0.25], ["Cl", "8f", 0.1131, 0.3103, 1.0334], ["Cl", "8f", 0.2111, 0.1647, 0.6232]], "relaxed_in": "r²SCAN+rVV10", "starting_structure": "a calculated one from the Alexandria database"}, "ground_state": {"method": "r²SCAN+rVV10", "program": "dft", "energy_above_hull_meV_per_atom": 189, "band_gap_eV": 1.35, "band_gap_with_spin_orbit_eV": 1.33, "magnetic_order": "antiferromagnetic"}, "notes_on_the_results": {"notes": ["HSE06 with spin–orbit coupling isn't set up here for magnets. The change that the coupling makes in r²SCAN+rVV10 would leave a gap of 2.44 eV, but what it does to this partly filled shell there needn't hold in HSE06.", "The remaining notes are on the crystal's structure and ground state.", "The crystal's relaxation moved far from the starting structure."]}, "run_times": {"this_property": ["HSE06 single point with band energies, 2 runs (28 atoms, 12 k-points, bands at 6 k-points, spin-polarised): 12 to 15 min each on 32 vCPUs (Intel Xeon).", "PBEsol+U single point, with its SCF unconverged (28 atoms, 6 k-points, spin-polarised): 80 s on 4 vCPUs (Intel Xeon).", "PBEsol+U single point, 2 runs (28 atoms, 6 k-points, spin-polarised): 23 s to 3.9 min each on 4 vCPUs (Intel Xeon).", "PBEsol+U search for the lowest filling of the orbitals (28 atoms, 6 k-points, spin-polarised, light settings): 6.9 min on 4 vCPUs (Intel Xeon).", "Together these used 16 vCPU-hours."]}}